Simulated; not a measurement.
{"material": "amorphous SiO₂/largely crystalline HfO₂ with an oxide layer of 50% Gd and 50% La, at 10.9×10¹⁴ cations/cm²", "family": "thinner and thicker dipole layers between amorphous silica and largely crystalline hafnia", "design": {"dopant": "Gd", "codopant": "La", "share": 50, "cations": 12}, "added_cations_1e14_per_cm2": {"Gd": 5.44, "La": 5.44}, "method": "Learned potentials made this structure. NEP89 quenched the two films, and PET-MAD relaxed them, and then, with every mass set to 25 u, melted the middle of the stack at 5000 K, held it at 3200 K for 4.5 ps, cooled it to 1400 K in 9 ps and then to 100 K, and relaxed it. r²SCAN in VASP at 420 eV (PAW, Γ point, dipole correction) then relaxed it for up to 12 steps, towards 0.12 eV/Å. Atoms tagged 0 stayed where the potentials put them, and those tagged 2 moved as one body. A threshold shift is the vacuum step of a blank, which is the same stack with a layer of HfO₂, less this stack's. The learned potential is poor for open 4f shells, so it melted Y in place of Gd, and only the DFT relaxation tells the two apart. There Gd is trivalent, with its 4f electrons held in the core, so their levels are left out of the gap. Our DFT code has no PAW file of Eu, Gd or Yb with 4f in the core, so VASP calculated these cells. The undoped ones are our DFT code's. The blank's layer has as many cations as this one. What HSE06 adds to the blank is taken from a blank with eight. No cell was tested for whether bonds still join the silica to the hafnia.", "check_against_measurements": "At this dose the method failed its check. With La, Al and Y, mean shifts from the blank were 0.37 V off, where predicting no shift gives 0.29, though the three came out in the measured order. From the stack with no layer, which wasn't the check's zero, they were 0.20 V off. The measured values were interpolated or scaled from other doses, and the other elements and quantities are unchecked at this one. Measured with Gd alone, in other stacks: about −0.35 V from a cap of unknown dose, though +0.11 V without the gate's silicon overlayer (Caraveo-Frescas et al., Applied Physics Letters, 2012). Measured with La alone, in other stacks: −55 mV for each 10¹⁴/cm² (Suarez-Segovia et al., IEEE Electron Device Letters), and −0.35 V from a cap of unknown dose (Sato et al., VLSI Symposium 2008).", "limits": "There is no silicon channel, gate metal or fixed charge, and the layer was put at the interface by hand. The potentials have no explicit long-range electrostatics. PET-MAD's energies favour large dipoles more than r²SCAN's do, so it probably exaggerates differences between layers. The slab's free faces can set its gap. The melt's height is fixed by an assumed volume for each oxide, which the added thickness mostly repeats.", "note": "This is one small glass. Its step scatters from glass to glass by 0.6 to 1.2 V, depending on the layer, so only the mean of many is a prediction. A state's shares are of its weight inside VASP's PAW spheres, and another division would give other shares.", "zero_of_the_shifts": "The blank only adds HfO₂ to HfO₂, which should shift nothing, yet its vacuum step lies 0.41 ± 0.05 V from that of the stack with no layer, for an unknown cause. So the zero of these shifts is unsure by about that much, and those from the blank were mostly more negative than the measured ones.", "threshold_shift_of_all_cells_V": {"mean": -0.717, "standard_error": 0.077, "cells": 127, "mean_from_the_stack_with_no_layer": -0.307}, "r2SCAN": {"vacuum_step_hafnia_less_silica_eV": -0.153, "slab_gap_eV": 3.899, "highest_filled_state_shares": {"O": 0.95, "Si": 0.0, "Hf": 0.05, "Gd": 0.0, "La": 0.0}, "lowest_empty_state_shares": {"O": 0.2, "Si": 0.03, "Hf": 0.1, "Gd": 0.23, "La": 0.44}, "threshold_shift_V": -1.651, "largest_force_left_eV_per_angstrom": 0.257, "dopants": {"Gd": {"effective_coordination_number": 5.23, "oxygen_bond_angstrom": 2.272, "share_of_its_oxygens_on_Si": 0.41, "share_of_its_oxygens_on_Hf": 0.59}, "La": {"effective_coordination_number": 4.94, "oxygen_bond_angstrom": 2.408, "share_of_its_oxygens_on_Si": 0.39, "share_of_its_oxygens_on_Hf": 0.71}}, "Si_O_Si_bridges": 40, "oxygens_on_one_Si": 16, "O_O_bonds": 0}, "structure_from_the_learned_potentials": {"cell_angstrom": [10.5, 10.5, 31.0], "elements": "O O Si O O O O Si O O O Si O O O Si O Si Si O O O O O O O Si O Si Si O O O Si O O Si O Si O Si O O O O Si O O Si O Si O O O O Si O O Si O O Si Si O O Si Si O Si Si O O O O Hf O O O O O O O O O Hf Hf O Hf Hf O O Hf O Hf O O O Hf O Hf Hf O O O O O O Hf Hf O O O Hf Hf O O Hf O Hf O O Hf O O O Hf O O O O Hf Hf O Hf O O O Hf O O O O Hf Hf Gd La La O O La Gd O O O O O O Gd La O O O O O O O Gd O O Gd La O La Gd", "tags": "100010011000011001001011001001101010111110011001111100111000010011110011221211122212221211122112112121212221221112121211222212211112221121112121111111111111111111111111111111", "positions_angstrom": [[6.329, 9.02, 9.969], [10.329, 9.98, 5.518], [3.38, 1.358, 6.221], [6.757, 5.049, 8.415], [0.871, 9.323, 9.961], [6.169, 8.656, 5.718], [4.841, 9.188, 7.9], [4.257, 6.121, 15.141], [9.636, 3.036, 16.384], [3.032, 5.545, 5.293], [8.821, 7.913, 5.594], [7.364, 7.682, 6.261], [7.902, 3.769, 6.446], [0.082, 6.346, 11.349], [3.605, 9.237, 10.197], [0.332, 0.782, 6.337], [10.494, 8.426, 7.627], [4.118, 2.094, 9.236], [10.331, 9.633, 8.716], [9.469, 2.91, 8.442], [7.506, 4.26, 17.172], [4.723, 3.605, 9.042], [7.184, 2.874, 9.796], [5.09, 0.827, 9.644], [10.488, 4.592, 6.738], [1.016, 7.548, 5.328], [8.772, 3.191, 9.883], [3.54, 8.05, 5.956], [9.413, 3.357, 6.882], [10.25, 2.692, 12.503], [1.88, 8.801, 12.206], [0.295, 0.471, 7.94], [2.177, 4.591, 11.575], [10.304, 8.426, 5.996], [9.108, 8.182, 16.844], [1.853, 0.997, 5.901], [2.208, 8.563, 10.642], [10.183, 4.177, 12.993], [8.472, 4.03, 15.854], [7.578, 1.882, 18.478], [2.637, 3.004, 11.796], [9.912, 2.078, 6.014], [6.963, 6.157, 5.958], [8.844, 4.738, 10.349], [2.302, 6.978, 10.306], [3.625, 4.202, 6.059], [1.872, 6.428, 7.459], [2.914, 6.558, 14.281], [7.705, 8.42, 9.348], [8.373, 7.332, 10.32], [6.139, 4.152, 9.63], [5.684, 6.242, 14.342], [3.558, 1.579, 7.828], [3.666, 2.724, 5.37], [9.608, 1.598, 13.536], [4.953, 9.717, 9.424], [2.064, 8.565, 16.311], [4.324, 0.111, 5.754], [2.386, 6.914, 5.975], [5.187, 4.408, 6.427], [7.48, 7.823, 7.861], [1.395, 5.67, 10.637], [4.714, 9.126, 6.299], [2.556, 3.998, 7.283], [3.95, 4.57, 15.597], [7.256, 3.513, 18.607], [8.965, 6.099, 11.207], [3.014, 2.281, 10.392], [6.7, 4.818, 6.804], [1.29, 4.928, 7.695], [0.98, 4.866, 9.281], [8.825, 9.656, 9.325], [6.415, 5.729, 25.643], [1.165, 8.483, 23.882], [4.236, 9.093, 16.578], [1.157, 5.755, 23.691], [3.882, 6.169, 19.973], [3.411, 9.18, 18.46], [9.588, 6.634, 20.848], [4.669, 8.485, 23.87], [4.667, 0.51, 23.685], [6.415, 0.479, 25.638], [6.186, 4.596, 21.972], [2.912, 5.73, 25.636], [9.918, 9.603, 24.18], [8.163, 1.766, 25.275], [2.869, 4.552, 22.063], [8.164, 7.015, 25.272], [1.073, 0.632, 21.563], [4.375, 8.384, 21.102], [9.908, 1.684, 20.98], [4.665, 1.768, 25.269], [4.664, 3.234, 23.88], [4.823, 10.411, 21.524], [3.264, 2.673, 17.983], [9.915, 8.168, 25.707], [8.812, 0.503, 15.888], [10.231, 8.431, 20.377], [6.413, 8.17, 25.694], [5.062, 6.521, 21.625], [4.665, 7.02, 25.264], [1.953, 1.888, 20.228], [6.413, 2.92, 25.704], [4.349, 0.775, 19.689], [1.161, 3.231, 23.879], [9.912, 5.726, 25.643], [8.171, 8.48, 23.882], [2.158, 8.562, 14.276], [9.91, 4.35, 24.172], [9.911, 2.918, 25.7], [3.773, 2.912, 12.932], [8.202, 4.164, 19.757], [0.512, 7.463, 16.829], [2.911, 4.351, 24.172], [10.056, 9.679, 22.026], [2.918, 8.169, 25.693], [2.801, 7.98, 19.902], [9.918, 0.478, 25.651], [2.502, 0.665, 18.578], [1.525, 7.421, 21.344], [2.912, 2.919, 25.699], [2.918, 9.602, 24.168], [8.17, 0.504, 23.694], [4.666, 5.755, 23.687], [1.296, 4.693, 19.663], [1.163, 1.766, 25.271], [2.919, 0.478, 25.636], [6.835, 6.879, 21.054], [6.103, 9.857, 17.041], [6.519, 9.588, 22.107], [8.122, 5.38, 21.44], [6.415, 4.351, 24.174], [8.161, 3.227, 23.88], [1.162, 7.017, 25.271], [9.922, 4.433, 22.07], [3.504, 0.541, 16.728], [8.162, 5.754, 23.69], [1.098, 5.46, 21.493], [6.056, 1.59, 21.429], [8.72, 9.572, 19.72], [1.16, 0.508, 23.69], [2.894, 10.27, 22.12], [6.421, 9.603, 24.169], [0.186, 1.377, 15.634], [5.345, 1.547, 17.724], [3.14, 4.922, 17.931], [10.441, 2.942, 19.126], [5.619, 1.898, 15.601], [9.162, 5.44, 15.432], [8.25, 7.492, 14.705], [0.871, 5.11, 14.593], [1.439, 2.854, 15.059], [4.385, 6.983, 16.534], [0.723, 1.062, 17.584], [0.916, 7.64, 18.789], [1.24, 5.622, 16.72], [1.366, 9.834, 19.994], [8.188, 10.007, 17.682], [10.196, 10.013, 12.461], [0.962, 10.307, 14.417], [5.943, 4.853, 11.038], [9.454, 2.306, 11.075], [5.661, 3.606, 18.89], [7.607, 3.484, 14.559], [4.008, 9.241, 14.597], [8.167, 6.117, 12.61], [8.062, 0.562, 21.412], [0.305, 7.427, 14.611], [1.275, 2.166, 12.201], [3.565, 2.428, 15.112], [7.275, 0.998, 14.4], [8.323, 9.401, 13.415], [4.435, 3.094, 20.893], [6.5, 4.757, 13.07]]}, "structure_after_r2SCAN": {"cell_angstrom": [10.5, 10.5, 31.0], "elements": "O O Si O O O O Si O O O Si O O O Si O Si Si O O O O O O O Si O Si Si O O O Si O O Si O Si O Si O O O O Si O O Si O Si O O O O Si O O Si O O Si Si O O Si Si O Si Si O O O O Hf O O O O O O O O O Hf Hf O Hf Hf O O Hf O Hf O O O Hf O Hf Hf O O O O O O Hf Hf O O O Hf Hf O O Hf O Hf O O Hf O O O Hf O O O O Hf Hf O Hf O O O Hf O O O O Hf Hf Gd La La O O La Gd O O O O O O Gd La O O O O O O O Gd O O Gd La O La Gd", "tags": "100010011000011001001011001001101010111110011001111100111000010011110011221211122212221211122112112121212221221112121211222212211112221121112121111111111111111111111111111111", "positions_angstrom": [[6.328, 9.039, 9.965], [10.329, 9.98, 5.518], [3.38, 1.358, 6.221], [6.757, 5.049, 8.415], [0.878, 9.349, 9.932], [6.169, 8.656, 5.718], [4.841, 9.188, 7.9], [4.132, 6.31, 15.047], [9.511, 3.162, 16.356], [3.032, 5.545, 5.293], [8.821, 7.913, 5.594], [7.364, 7.682, 6.261], [7.902, 3.769, 6.446], [0.047, 6.406, 11.314], [3.601, 9.26, 10.194], [0.332, 0.782, 6.337], [10.494, 8.426, 7.627], [4.106, 2.104, 9.24], [10.331, 9.633, 8.716], [9.469, 2.91, 8.442], [7.368, 4.447, 17.056], [4.723, 3.605, 9.042], [7.177, 2.888, 9.823], [5.082, 0.84, 9.65], [10.488, 4.592, 6.738], [1.016, 7.548, 5.328], [8.769, 3.213, 9.878], [3.54, 8.05, 5.956], [9.413, 3.357, 6.882], [10.241, 2.817, 12.478], [1.827, 8.926, 12.183], [0.295, 0.471, 7.94], [2.175, 4.654, 11.551], [10.304, 8.426, 5.996], [8.981, 8.286, 16.722], [1.853, 0.997, 5.901], [2.197, 8.61, 10.651], [10.153, 4.324, 12.861], [8.394, 4.188, 15.788], [7.489, 2.134, 18.472], [2.634, 3.071, 11.767], [9.912, 2.078, 6.014], [6.963, 6.157, 5.958], [8.839, 4.762, 10.308], [2.29, 7.027, 10.322], [3.625, 4.202, 6.059], [1.872, 6.428, 7.459], [2.799, 6.746, 14.178], [7.699, 8.425, 9.35], [8.351, 7.327, 10.301], [6.132, 4.166, 9.63], [5.559, 6.463, 14.259], [3.558, 1.579, 7.828], [3.666, 2.724, 5.37], [9.555, 1.771, 13.521], [4.949, 9.726, 9.426], [1.936, 8.705, 16.262], [4.324, 0.111, 5.754], [2.386, 6.914, 5.975], [5.187, 4.408, 6.427], [7.48, 7.823, 7.861], [1.368, 5.724, 10.628], [4.714, 9.126, 6.299], [2.556, 3.998, 7.283], [3.824, 4.737, 15.43], [7.144, 3.762, 18.53], [8.929, 6.099, 11.21], [2.985, 2.304, 10.375], [6.7, 4.818, 6.804], [1.29, 4.928, 7.695], [0.972, 4.897, 9.276], [8.822, 9.663, 9.309], [6.304, 6.01, 25.488], [1.054, 8.764, 23.728], [4.099, 9.243, 16.506], [1.046, 6.036, 23.536], [3.783, 6.409, 19.842], [3.283, 9.371, 18.372], [9.5, 6.89, 20.753], [4.558, 8.766, 23.716], [4.557, 0.79, 23.531], [6.305, 0.76, 25.484], [6.098, 4.875, 21.846], [2.802, 6.011, 25.482], [9.807, 9.884, 24.025], [8.052, 2.047, 25.121], [2.753, 4.817, 21.933], [8.053, 7.296, 25.118], [0.976, 0.885, 21.423], [4.266, 8.606, 20.981], [9.849, 1.932, 20.818], [4.554, 2.048, 25.115], [4.553, 3.514, 23.726], [4.708, 10.634, 21.397], [3.211, 2.838, 17.765], [9.804, 8.448, 25.553], [8.699, 0.636, 15.799], [10.152, 8.678, 20.286], [6.302, 8.451, 25.54], [4.975, 6.758, 21.471], [4.554, 7.3, 25.11], [1.889, 2.115, 20.078], [6.302, 3.201, 25.549], [4.236, 0.953, 19.567], [1.05, 3.511, 23.725], [9.801, 6.006, 25.488], [8.06, 8.76, 23.728], [2.034, 8.734, 14.244], [9.799, 4.63, 24.018], [9.801, 3.199, 25.546], [3.793, 3.021, 12.879], [8.109, 4.466, 19.631], [0.396, 7.59, 16.77], [2.801, 4.632, 24.018], [9.965, 9.954, 21.896], [2.807, 8.45, 25.539], [2.694, 8.188, 19.808], [9.807, 0.758, 25.497], [2.399, 0.841, 18.467], [1.417, 7.664, 21.235], [2.802, 3.2, 25.545], [2.807, 9.883, 24.014], [8.06, 0.785, 23.54], [4.555, 6.036, 23.532], [1.218, 4.919, 19.557], [1.052, 2.047, 25.117], [2.808, 0.759, 25.482], [6.727, 7.127, 20.86], [5.945, 9.974, 17.001], [6.41, 9.844, 21.959], [8.022, 5.658, 21.311], [6.304, 4.632, 24.02], [8.05, 3.507, 23.725], [1.051, 7.298, 25.117], [9.806, 4.689, 21.933], [3.407, 0.676, 16.63], [8.051, 6.035, 23.536], [0.967, 5.71, 21.365], [5.896, 1.842, 21.306], [8.643, 9.777, 19.616], [1.05, 0.789, 23.536], [2.783, 10.498, 21.976], [6.311, 9.883, 24.014], [0.051, 1.526, 15.562], [5.29, 1.716, 17.66], [3.088, 5.103, 17.838], [10.351, 3.171, 18.978], [5.556, 2.02, 15.479], [9.125, 5.577, 15.371], [8.237, 7.634, 14.551], [0.869, 5.258, 14.502], [1.289, 2.999, 14.97], [4.234, 7.124, 16.469], [0.638, 1.24, 17.484], [0.796, 7.856, 18.698], [1.173, 5.781, 16.656], [1.261, 10.071, 19.875], [8.054, 10.072, 17.578], [10.18, 10.227, 12.344], [0.863, 10.471, 14.35], [5.905, 4.923, 10.992], [9.484, 2.338, 11.053], [5.544, 3.864, 18.813], [7.555, 3.635, 14.48], [3.875, 9.38, 14.54], [8.074, 6.13, 12.577], [7.947, 0.852, 21.227], [0.205, 7.583, 14.552], [1.266, 2.258, 12.204], [3.437, 2.521, 15.103], [7.198, 1.159, 14.266], [8.307, 9.581, 13.264], [4.288, 3.324, 20.798], [6.257, 4.826, 13.085]]}, "run_times": ["melt and quench of 2 cells with the learned potential PET-MAD, 64 runs (174 atoms): 2,532 to 4,941 s each on 4 vCPUs (AMD EPYC, Intel Xeon).", "r²SCAN relaxation in VASP, 127 runs (174 atoms): 2,236 to 8,205 s each on 16 vCPUs (AMD EPYC, Intel Xeon).", "HSE06 single point in VASP, 4 runs (174 atoms): 1,864 to 2,504 s each on 16 vCPUs (AMD EPYC, Intel Xeon)."]}